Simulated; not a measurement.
{"formula": "Cu2ZnGeTe4", "space_group": "I-4", "property": "phonon-limited electrical resistivity", "method": {"name": "An attempt at harmonic phonons and their coupling to the electrons by linear response in r²SCAN, without spin–orbit coupling", "program": "dft", "known_error": "In our tests, several metals that have been made had an imaginary phonon in PBEsol, and of the 48 that didn't, three had one in r²SCAN."}, "notes": ["The second relaxation and the linear response have no dispersion forces.", "The remaining notes are on the crystal's structure and ground state.", "r²SCAN+rVV10 puts Cu's and Ag's filled d levels too high, so such a compound's gap is typically 0.6 to 1.1 eV too narrow, and can close."], "values": {"resistivity_300K_microohm_cm": null}, "structure": {"cell": {"a": 5.991, "c": 11.923}, "sites": [["Cu", "2a", 0, 0, 0], ["Cu", "2c", 0, 0.5, 0.25], ["Zn", "2b", 0, 0, 0.5], ["Ge", "2d", 0, 0.5, 0.75], ["Te", "8g", 0.239, 0.2491, 0.1236]], "relaxed_in": "r²SCAN+rVV10", "starting_structure": "a calculated one from the Materials Project"}, "ground_state": {"method": "r²SCAN+rVV10", "program": "dft", "energy_above_hull_meV_per_atom": 11, "magnetic_order": "none"}, "notes_on_the_results": {"notes": ["No value is given. Its phonons are real at the calculated wavevectors but come out imaginary between them, as they do in a crystal that is nearly unstable, or on a mesh that is too coarse. One such is 0.6i meV, at q = (0.08, 0, 0) in the reciprocal axes of the cell that is given, which may be a real instability or the interpolation's fault. There were 2 runs, in which the phonons' mesh, the k-points and the Fermi surface's mesh stood for supercells of the following widths. At 12, 36 and 96 Å, some phonons came out imaginary between the calculated wavevectors. At 17, 34 and 102 Å, the run couldn't be completed. For the linear response, the crystal was first relaxed again in r²SCAN, where its volume is 1.6% larger."]}, "run_times": {"this_property": ["r²SCAN single point, 3 runs (8 atoms): from 6 s (4×4×4 k-mesh) to 28 s (432 k-points) on 4 vCPUs (AMD EPYC), summing to 51 s.", "r²SCAN relaxation (8 atoms, 200 k-points, 5 steps): 12 s on 16 vCPUs (AMD EPYC).", "r²SCAN DFPT electron–phonon coupling with its ground state, Boltzmann resistivity and Eliashberg equations, stopped early after an imaginary phonon (8 atoms, 243 k-points, 9-point q-mesh): 2.6 h on 60 vCPUs (Intel Xeon).", "r²SCAN DFPT electron–phonon coupling with its ground state, Boltzmann resistivity and Eliashberg equations, stopped by an error (8 atoms, 128 k-points, 16-point q-mesh): 3.8 h on 60 vCPUs (Intel Xeon).", "Together these used 385 vCPU-hours."]}}